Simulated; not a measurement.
{"formula": "CuPdPtSe4", "space_group": "Imma", "property": "orbital make-up of the electronic states", "method": {"name": "r²SCAN, with Löwdin's projections of the states", "program": "our DFT code", "known_error": "In our tests on 61 crystals, our DFT code and VASP agreed within 0.05 eV on a centre and 1 point on a share nine times in ten, but another choice of orbitals often changes a share by 10 to 60% of itself, and typically moves a centre by 0.1 eV, or by 0.3 for an early metal's d and 0.7 for a metal's p."}, "notes": ["Our DFT code projects the states on free atoms' orbitals, made orthogonal by Löwdin's method, and our own script averages over energy, so counts and shares are approximate.", "A shell's centre is the mean energy of the middle 80% of its filled states, over all its element's atoms, and its marks are the means around their 10% and 90% points. Its count includes its share of the bonds, so a formally empty shell has one too.", "Energies are from the Fermi level, and states are counted down to −12 eV, or −17 for Se 4p. A shell may have gaps between its marks, so its centre is a mean and needn't be a level. Weight in a distant band can pull a mark far out, and the centre too.", "Densities of states are of both spins, and are converged to about 5%, except beside narrow peaks and in dips. Those at the Fermi level are averaged over about 0.1 eV, so beside a steep edge they take in its tail.", "The rest of the states lies in shells that aren't named, such as most elements' outer s, or in no orbital, as between the atoms. Most metals' empty p shells aren't projected on, so their neighbours' counts and shares take in part of that weight.", "These states are calculated without spin–orbit coupling, which would split Pt 5d and Se 4p."], "values": {"filled_shells": {"Cu 3d": {"electrons_per_atom": 9.7, "centre_eV": -2.77, "lower_mark_eV": -4.1, "upper_mark_eV": -1.7}, "Pd 4d": {"electrons_per_atom": 8.8, "centre_eV": -3.89, "lower_mark_eV": -5.7, "upper_mark_eV": -2.1}, "Pt 5d": {"electrons_per_atom": 8.5, "centre_eV": -4.48, "lower_mark_eV": -6.3, "upper_mark_eV": -2.4}, "Se 4p": {"electrons_per_atom": 4.4, "centre_eV": -4.09, "lower_mark_eV": -6.5, "upper_mark_eV": -1.2}}, "states_at_the_fermi_level_per_eV_per_atom": 0.47, "mean_states_per_eV_per_atom_in_ranges_from_the_fermi_level": {"−1.5 to 0 eV": 0.37, "−0.3 to 0 eV": 0.38, "0 to 0.3 eV": 0.49, "0 to 1.5 eV": 0.61}, "shares_at_the_fermi_level_percent": {"Se 4p": 49, "Pd 4d": 22, "Pt 5d": 12, "Cu 3d": 4, "the rest": 12}, "states_at_the_fermi_level_per_eV_per_atom_of_its_element": {"Cu 3d": 0.13, "Pd 4d": 0.73, "Pt 5d": 0.4, "Se 4p": 0.4}}, "structure": {"cell": {"a": 7.318, "b": 7.449, "c": 10.533}, "sites": [["Cu", "4e", 0, 0.25, 0.6346], ["Pd", "4c", 0.25, 0.25, 0.25], ["Pt", "4a", 0, 0, 0], ["Se", "8h", 0, 0.0153, 0.2388], ["Se", "8i", 0.2335, 0.25, 0.0064]], "relaxed_in": "r²SCAN", "starting_structure": "a calculated one from the Alexandria database"}, "ground_state": {"method": "r²SCAN", "program": "our DFT code", "energy_above_hull_meV_per_atom": 26, "magnetic_order": "none"}, "notes_on_the_results": {"notes": ["Within 1.5 eV of the Fermi level the density of states, per eV and atom and averaged over about 0.1 eV, is highest (0.72) at +0.50 eV. Within 1.5 eV of the Fermi level it is lowest (0.14) at −0.40 eV."]}, "run_times": {"this_property": ["Our DFT code, r²SCAN single point with density of states (14 atoms, 7×7×7 k-mesh, 13×13×13 k-mesh for the density of states): 2.5 min on 16 vCPUs (Intel Xeon)."]}}